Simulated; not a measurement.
{"formula": "TiCoSi", "space_group": "P-62m", "property": "phonon-limited electrical resistivity", "method": {"name": "An attempt at harmonic phonons and their coupling to each spin's electrons by linear response in PBEsol, without spin–orbit coupling", "program": "dft", "known_error": "It leaves out magnons and disorder of the spins, and in our tests it gave 0.24 to 0.79 times the measured resistivities of seven magnets that are ordered at 300 K, and Fe's current a polarisation of 21%, against 77% measured in a film (arXiv:2412.20531)."}, "notes": ["It's in PBEsol since we don't run r²SCAN's linear response on magnets.", "The remaining notes are on the crystal's structure and ground state.", "A real form can lie above another if it is made at high pressure or temperature. DFT can also misrank two forms, as r²SCAN puts rutile above anatase, and hcp Co above bcc.", "r²SCAN puts the magnetic metals Cr, Fe and Co too low in energy beside many of their compounds, so one that has been made can seem unstable, most of all where that element is among its competing phases.", "r²SCAN can give a metal moments that are too large, or that the real one lacks, and can choose the wrong order."], "caution": "The crystal's structure or ground state is in some doubt; see the notes after the results.", "structure": {"cell": {"a": 6.059, "c": 3.635}, "sites": [["Ti", "3f", 0.4316, 0, 0], ["Co", "3g", 0.7545, 0, 0.5], ["Si", "1a", 0, 0, 0], ["Si", "2d", "1/3", "2/3", 0.5]], "relaxed_in": "r²SCAN", "starting_structure": "a calculated one from the Materials Project"}, "values": {"resistivity_300K_microohm_cm": null}, "ground_state": {"method": "r²SCAN", "program": "dft", "energy_above_hull_meV_per_atom": 22, "magnetic_order": "antiferromagnetic"}, "notes_on_the_results": {"notes": ["No value is given. PBEsol loses its moments, so the response would be of another state than the ground state's. Either state may be the real one.", "The remaining notes are on the crystal's structure and ground state.", "The crystal lies 22 meV per atom above another structure of this formula, one from the Materials Project in space group Pnma."]}, "run_times": {"this_property": ["PBEsol single point, 2 runs (18 atoms): 19 s (4×4×4 k-mesh, spin-polarised) and 25 s (567 k-points) on 4 vCPUs (Intel Xeon).", "PBEsol single point (18 atoms, 567 k-points, spin-polarised): 26 s on 16 vCPUs (Intel Xeon).", "PBEsol relaxation (18 atoms, 180 k-points, spin-polarised, 8 steps): 36 s on 16 vCPUs (Intel Xeon).", "Together these used 19 vCPU-minutes."]}}